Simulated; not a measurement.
{"reaction": "[Zn(H₂O)₆]²⁺ + C₆H₅O₇³⁻ ⇌ [Zn(C₆H₅O₇)(H₂O)₃]⁻ + 3 H₂O", "what": "Binding of C₆H₅O₇³⁻, to give Zn(II) with 1 × citrate, at a net charge of −1", "ligand": {"name": "citrate", "as_a_neutral_molecule": "C₆H₈O₇", "SMILES_without_its_movable_protons,_and_with_its_donors_numbered": "[O-:1]C(CC([O-:4])=[O:5])(CC([O-:6])=[O:7])C([O-:2])=[O:3]"}, "about": "An equilibrium in water at 25 °C and infinite dilution, of the sort that decides what wet etches, cleans and polishes dissolve and keep in solution. A complex here has one central atom, and is given in its lowest form found, with whatever number of bound waters that has. Ions and ligands are crossed to fill series, so many of these species would really precipitate, polymerise or react further, or form too slowly to be seen, and none of that is considered.", "series": ["Binding of C₆H₅O₇³⁻, to give M(II) with 1 × citrate, at a net charge of −1", "Binding of L, with a charge of −3, to give Zn(II) with 1 × L, at a net charge of −1", "Binding of C₆H₅O₇³⁻, to give Zn(II) with n × citrate, at a net charge of +2 − 3n"], "method": {"solvent": "There are two models of the water, both inside a continuum. The fuller one gives each solute 12 explicit outer waters, beyond any that are bound to its centre. The other has no outer waters. The continuum has no hydrogen bonds, and hydrates small or highly charged ions too weakly, so without outer waters a reaction that neutralises charge is often too favourable by many powers of ten.", "structures": "The learned potential OrbMol-v2, with a cheap continuum and corrections from DFT, searched the number of bound waters, the donors, the protons' places, the shape and the conformation. The lowest forms were then relaxed in B3LYP-D4 by PySCF, in C-PCM water with SMD's radii, with def2-SVP on H to F, def2-TZVP on heavier atoms (less the main groups' f functions), and diffuse functions on N, chalcogens and halogens. They were ranked by their free energy in ωB97M-V, the main method, less 8 kJ/mol for each bound water, which is our estimate of its gain from outer waters. The lowest was given outer waters, as were any close second and any likely form with one or two more bound waters, which may last only among outer ones. The lowest of those was then taken, by that method and the potential's vibrations, or by DFT's own where those were in doubt. It's used in every method. The model with no outer waters uses the form from which that cluster was begun, which needn't be its own lowest. Except under its clusters, a species is described below as it is with no outer waters.", "outer_waters": "The learned potential searched about 250 arrangements of the outer waters on that form, and B3LYP-D4 relaxed the whole of the likeliest cluster in which the solute keeps its protons and ligands. Its vibrations are from one-sided differences of DFT's forces, less the potential's estimate of their anharmonic error. A solute X has the chemical potential of X(H₂O)₁₂, less that of (H₂O)₁₂ at a twelfth of the liquid's concentration. One minimum so stands for the liquid's many arrangements. Bound waters may come off as it relaxes, which leaves more than 12 outer ones, and those further ones are subtracted at water's own chemical potential. The solute's conformation isn't searched again among the waters, so it may keep an inner hydrogen bond that they would really open. A free ligand, or an ion with only water's ligands, usually has the mean of two or three independent searches. Any CCSD(T) value with outer waters is ωB97M-V's, plus what CCSD(T) changes in the reaction without them, in which each proton is for this counted as H₃O⁺ less H₂O. There is none if a species has another form among the waters.", "free_energies": "All methods share the terms for nuclear motion: a rigid rotor with B3LYP-D4's unscaled harmonic vibrations, from differences of its forces, with Grimme's free-rotor entropy for modes under about 100 cm⁻¹. Small imaginary wavenumbers, which waters' nearly free turns often give, count as real. The terms include the spin's multiplicity and the symmetry number, which for a complex and its clusters is that of its donors on the nearest ideal polyhedron, halved if it's chiral and its ligand isn't. A linear complex has the whole molecule's, if that is larger. Other forms, conformers and orbital degeneracy aren't counted. Solutes are at 1 mol/L, and water is the pure liquid.", "energies": "Final energies are single points by PySCF, in the def2-TZVPD basis with density fitting, in SMD's continuum of water at 25 °C, with SMD18's radii for Br and I and at least 2 Å for each metal. Elements past Kr have def2's scalar-relativistic core potentials, and there is no other relativity, no spin–orbit coupling and no counterpoise correction. The second continuum is C-PCM, with 1.2 times the van der Waals radii (1.32 Å for H, and at least 2.4 Å for metals) and no surface tensions. The values in a vacuum are on the same structures. There most ions with two or more negative charges don't bind their last electrons, which only the basis holds in.", "water": "With outer waters, a water molecule's chemical potential is the step from (H₂O)₁₂ to (H₂O)₁₃, by the means of about 16 searches of each. Without them, it's that of one molecule in the continuum, at 55.34 mol/L.", "properties": "Charges, spins and Wiberg's bond orders are of ωB97M-V's orbitals in SMD, in intrinsic atomic orbitals that are built on the free atoms' Hartree–Fock orbitals. The frontier levels are that calculation's too, where the lowest empty one is often a diffuse state, and the dipole is about the centre of mass.", "tests": "Of 464 species that were searched again with twice the starts, 13 came out over 14 kJ/mol lower with outer waters, which is 2.5 powers of ten in a constant, and 13 as much higher. The largest fall was 25 kJ/mol. Of 925 searches of outer waters on ions that had several, 1 ended over 25 kJ/mol above their middle one, or the lower of two. Such a stray is left out, but wouldn't be noticed in a complex with a ligand, which nearly always has only one. In 189 reactions with no outer waters, ωB97M-V/def2-QZVPPD was 2.9 kJ/mol from the main method on average (4.2% of their free energies' mean size). In 189 reactions with no outer waters, ωB97M-V by Psi4 was 0.9 kJ/mol from the main method on average (1.3% of their free energies' mean size).", "runs": "The runs below include those on rival forms, whose warnings needn't apply to the forms that are used."}, "results": [{"model": "with 12 outer waters", "equation": "[Zn(H₂O)₆]²⁺ + C₆H₅O₇³⁻ ⇌ [Zn(C₆H₅O₇)(H₂O)₃]⁻ + 3 H₂O", "known_error": "Against 553 binding constants that were measured, or follow from measured constants, ωB97M-V's values with 12 outer waters were 2.5 powers of ten off on average (50% of their mean size), with a mean error of +1.8. The other methods' average misses were: PBE0-D3(BJ) 3.3, r²SCAN-D4 2.9, CCSD(T) 2.5 (on 131). Between like-charged cases that differ only in the ion or the ligand, the 2741 changes were off by 67% of their measured mean size, and 92% of the 1754 of a power of ten or more had the right sign. Within one oxidation state, the 2708 changes were off by 67% of their measured mean size, and 92% of the 1736 of a power of ten or more had the right sign. The check of ωB97M-V, whose marks were 2 powers of ten, 50% and 85%, was missed. For the 80 with a ligand that we class, like this one, as binding by three or more donors, the mean error was +6.2, with a standard deviation of 4.0. For the 16 with this case's charges, the mean error was +4.6, with a standard deviation of 1.6. For the 45 with this ion, the mean error was +2.7, with a standard deviation of 2.1. For the 14 with this ligand, the mean error was +4.2, with a standard deviation of 1.5.", "scatter": "Independent searches of one solute's outer waters scatter by about 6 kJ/mol, which here is a standard deviation of about 1.3 in the value.", "log₁₀ K of binding": {"ωB97M-V": 10.8, "PBE0-D3(BJ)": 13.9, "r²SCAN-D4": 12.9}, "agreement": "The 3 methods agree in sign, and span 3.1, or 29% of ωB97M-V's value. They share the structures and the model of the water, whose errors aren't in that spread."}, {"model": "with no outer waters", "equation": "[Zn(H₂O)₆]²⁺ + C₆H₅O₇³⁻ ⇌ [Zn(C₆H₅O₇)(H₂O)₃]⁻ + 3 H₂O", "known_error": "Against 553 binding constants that were measured, or follow from measured constants, ωB97M-V's values with no outer waters were 9.3 powers of ten off on average (185% of their mean size), with a mean error of +9.3. The other methods' average misses were: PBE0-D3(BJ) 10.0, r²SCAN-D4 10.1, LC-ωPBE-D3(BJ) 10.4, CCSD(T) 9.1 (on 188). Between like-charged cases that differ only in the ion or the ligand, the 2741 changes were off by 121% of their measured mean size, and 93% of the 1754 of a power of ten or more had the right sign. Within one oxidation state, the 2708 changes were off by 120% of their measured mean size, and 93% of the 1736 of a power of ten or more had the right sign. The check of ωB97M-V, whose marks were 2 powers of ten, 50% and 85%, was missed. For the 80 with a ligand that we class, like this one, as binding by three or more donors, the mean error was +16.8, with a standard deviation of 9.9. For the 16 with this case's charges, the mean error was +13.9, with a standard deviation of 3.7. For the 45 with this ion, the mean error was +8.0, with a standard deviation of 5.3. For the 14 with this ligand, the mean error was +14.1, with a standard deviation of 5.5.", "log₁₀ K of binding": {"ωB97M-V": 19.4, "PBE0-D3(BJ)": 20.2, "r²SCAN-D4": 19.7, "LC-ωPBE-D3(BJ)": 21.0}, "agreement": "The 4 methods agree in sign, and span 1.6, or 8% of ωB97M-V's value. They share the structures and the model of the water, whose errors aren't in that spread.", "in_another_continuum": {"ωB97M-V in C-PCM": 28.1}}], "free_energy's_parts_kJ_per_mol": {"ωB97M-V energy in a vacuum": -2070.8, "ωB97M-V SMD solvation": 1991.4, "B3LYP-D4 nuclear motion, with spin and symmetry": -31.5, "total with no outer waters": -111.0, "ωB97M-V change to the model with outer waters": 49.5, "total with 12 outer waters": -61.5}, "species": [{"species": "[Zn(H₂O)₆]²⁺", "spin": "singlet", "coordination_number": 6, "shape": "octahedral", "bonds_to_the_centre": [{"donor": "H₂O", "B3LYP-D4_lengths_Å": [2.12, 2.12, 2.121, 2.125, 2.128, 2.128], "ωB97M-V_bond_orders": [0.11, 0.11, 0.11, 0.11, 0.11, 0.11]}], "ωB97M-V_charges_e": {"Zn": 1.58, "H₂O, on average": 0.07}, "most_positive_proton": {"on": "O", "ωB97M-V_charge_e": 0.436, "B3LYP-D4_bond_length_Å": 0.971}, "ωB97M-V_levels_eV": {"highest filled": -12.048, "lowest empty": 0.319}, "ωB97M-V_dipole_D": 6.14, "ωB97M-V_SMD_solvation_energy_kJ_per_mol": -912.2, "B3LYP-D4_zero_point_energy_kJ_per_mol": 382.4, "B3LYP-D4_symmetric_stretch_of_the_bonds_to_the_centre_cm⁻¹": 347, "symmetry_number": 24, "searched": {"relaxations by the learned potential": 264, "constitutions ranked by DFT": 9, "forms that DFT began to relax": 6}, "other_forms": [{"form": "[Zn(H₂O)₅]²⁺", "spin": "singlet", "shape": "trigonal bipyramidal", "donors": {"H₂O": 5}, "free_energy_above_it_with_no_outer_waters_kJ_per_mol": {"ωB97M-V": 15.4, "PBE0-D3(BJ)": 12.4, "r²SCAN-D4": 18.5, "LC-ωPBE-D3(BJ)": 10.0}}], "its_clusters_with_outer_waters": [{"hydrogen_bonds_given_to_the_outer_waters": 12, "hydrogen_bonds_taken_from_them": 5, "ωB97M-V_charge_on_them_e": 0.56, "B3LYP-D4_bonds_to_the_centre_Å": {"H₂O": [2.102, 2.126, 2.15, 2.161, 2.169, 2.171]}, "ωB97M-V_chemical_potential_less_that_with_no_outer_waters_kJ_per_mol": -14.2}, {"hydrogen_bonds_given_to_the_outer_waters": 12, "hydrogen_bonds_taken_from_them": 5, "ωB97M-V_charge_on_them_e": 0.54, "B3LYP-D4_bonds_to_the_centre_Å": {"H₂O": [2.125, 2.137, 2.139, 2.141, 2.162, 2.184]}, "ωB97M-V_chemical_potential_less_that_with_no_outer_waters_kJ_per_mol": -15.3}, {"hydrogen_bonds_given_to_the_outer_waters": 11, "hydrogen_bonds_taken_from_them": 4, "ωB97M-V_charge_on_them_e": 0.56, "B3LYP-D4_bonds_to_the_centre_Å": {"H₂O": [2.119, 2.123, 2.126, 2.138, 2.162, 2.198]}, "ωB97M-V_chemical_potential_less_that_with_no_outer_waters_kJ_per_mol": -17.9}]}, {"species": "C₆H₅O₇³⁻", "spin": "singlet", "the_ligands'_movable_protons_are_on": {"alcohol O": 1}, "most_positive_proton": {"on": "O", "ωB97M-V_charge_e": 0.385, "B3LYP-D4_bond_length_Å": 0.98}, "ωB97M-V_most_negative_donor's_charge_e": -0.79, "ωB97M-V_levels_eV": {"highest filled": -9.117, "lowest empty": 1.081}, "ωB97M-V_dipole_D": 4.81, "ωB97M-V_SMD_solvation_energy_kJ_per_mol": -1658.4, "B3LYP-D4_zero_point_energy_kJ_per_mol": 300.8, "symmetry_number": 1, "searched": {"relaxations by the learned potential": 264, "constitutions ranked by DFT": 3, "forms that DFT began to relax": 4}, "its_clusters_with_outer_waters": [{"hydrogen_bonds_given_to_the_outer_waters": 0, "hydrogen_bonds_taken_from_them": 10, "ωB97M-V_charge_on_them_e": -0.82, "ωB97M-V_chemical_potential_less_that_with_no_outer_waters_kJ_per_mol": -39.9}, {"hydrogen_bonds_given_to_the_outer_waters": 0, "hydrogen_bonds_taken_from_them": 12, "ωB97M-V_charge_on_them_e": -0.9, "ωB97M-V_chemical_potential_less_that_with_no_outer_waters_kJ_per_mol": -43.4}, {"hydrogen_bonds_given_to_the_outer_waters": 0, "hydrogen_bonds_taken_from_them": 12, "ωB97M-V_charge_on_them_e": -0.86, "ωB97M-V_chemical_potential_less_that_with_no_outer_waters_kJ_per_mol": -43.7}]}, {"species": "[Zn(C₆H₅O₇)(H₂O)₃]⁻", "spin": "singlet", "coordination_number": 6, "shape": "octahedral", "opposite_each_other": ["H₂O and alcohol OH of C₆H₅O₇", "H₂O and carboxyl O (like atom 2) of C₆H₅O₇", "H₂O and carboxyl O (like atom 4) of C₆H₅O₇"], "bonds_to_the_centre": [{"donor": "carboxyl O (like atom 4) of C₆H₅O₇", "B3LYP-D4_lengths_Å": [2.059], "ωB97M-V_bond_orders": [0.13]}, {"donor": "carboxyl O (like atom 2) of C₆H₅O₇", "B3LYP-D4_lengths_Å": [2.076], "ωB97M-V_bond_orders": [0.12]}, {"donor": "alcohol OH of C₆H₅O₇", "B3LYP-D4_lengths_Å": [2.124], "ωB97M-V_bond_orders": [0.1]}, {"donor": "H₂O", "B3LYP-D4_lengths_Å": [2.13, 2.146, 2.156], "ωB97M-V_bond_orders": [0.11, 0.1, 0.1]}], "ωB97M-V_charges_e": {"Zn": 1.56, "C₆H₅O₇": -2.76, "H₂O, on average": 0.06}, "the_ligands'_movable_protons_are_on": {"alcohol O, bound to the centre": 1}, "most_positive_proton": {"on": "O", "ωB97M-V_charge_e": 0.434, "B3LYP-D4_bond_length_Å": 0.971}, "ωB97M-V_levels_eV": {"highest filled": -9.564, "lowest empty": 0.478}, "ωB97M-V_dipole_D": 26.85, "ωB97M-V_SMD_solvation_energy_kJ_per_mol": -486.9, "B3LYP-D4_zero_point_energy_kJ_per_mol": 499.5, "symmetry_number": 0.5, "searched": {"relaxations by the learned potential": 924, "constitutions ranked by DFT": 96, "forms that DFT began to relax": 20}, "other_forms": [{"form": "[Zn(C₆H₅O₇)(H₂O)₄]⁻", "spin": "singlet", "shape": "octahedral", "donors": {"alcohol OH of C₆H₅O₇": 1, "carboxyl O (like atom 2) of C₆H₅O₇": 1, "H₂O": 4}, "the_ligands'_movable_protons_are_on": {"alcohol O, bound to the centre": 1}, "free_energy_above_it_with_no_outer_waters_kJ_per_mol": {"ωB97M-V": 21.7, "PBE0-D3(BJ)": 19.4, "r²SCAN-D4": 17.0, "LC-ωPBE-D3(BJ)": 26.7}}, {"form": "[Zn(C₆H₅O₇)(H₂O)₂]⁻", "spin": "singlet", "shape": "trigonal bipyramidal", "donors": {"alcohol OH of C₆H₅O₇": 1, "carboxyl O (like atom 4) of C₆H₅O₇": 1, "carboxyl O (like atom 2) of C₆H₅O₇": 1, "H₂O": 2}, "the_ligands'_movable_protons_are_on": {"alcohol O, bound to the centre": 1}, "free_energy_above_it_with_no_outer_waters_kJ_per_mol": {"ωB97M-V": 7.3, "PBE0-D3(BJ)": 2.6, "r²SCAN-D4": 9.1, "LC-ωPBE-D3(BJ)": 0.6}}], "B3LYP-D4_harmonic_wavenumbers_cm⁻¹": "36 51 58 63 64 74 81 96 102 111 114 123 128 132 160 179 199 215 241 264 277 302 312 319 327 389 405 410 423 445 464 525 532 543 549 558 576 621 683 730 751 829 843 889 914 945 956 972 1071 1091 1171 1199 1278 1307 1319 1377 1395 1398 1418 1426 1458 1576 1580 1581 1586 1604 1630 2964 3053 3056 3121 3151 3749 3750 3752 3823 3825 3826", "B3LYP-D4_atoms_Å": "Zn 0.000 0.000 0.000; O 0.498 0.687 -1.947; C -0.203 1.934 -2.103; C -1.654 1.625 -2.493; C -2.507 0.753 -1.563; O -3.732 0.707 -1.804; O -1.963 0.087 -0.616; C 0.487 2.742 -3.213; C 1.989 2.959 -2.983; O 2.521 4.006 -3.417; O 2.619 2.025 -2.382; C -0.175 2.723 -0.753; O 0.086 2.052 0.300; O -0.430 3.940 -0.773; H -2.193 2.571 -2.653; H -1.639 1.109 -3.468; H 0.384 2.180 -4.157; H -0.014 3.707 -3.350; O 0.152 -2.057 -0.594; O 2.045 -0.240 0.639; O -0.605 -0.436 1.995; H 2.576 -0.771 0.024; H -1.504 -0.799 2.055; H 0.365 -2.680 0.119; H -0.682 -2.381 -0.974; H -0.039 -1.071 2.463; H 1.469 0.956 -2.030; H 2.504 0.615 0.693", "forms_compared_with_outer_waters": {"about": "Each is from its own search, and as DFT left it. Their free energies are by ωB97M-V and the learned potential's vibrations, and are unsure by about 10 kJ/mol. ", "forms": [{"form": "[Zn(C₆H₅O₇)(H₂O)₃]⁻", "spin": "singlet", "shape": "octahedral", "donors": {"alcohol OH of C₆H₅O₇": 1, "carboxyl O (like atom 4) of C₆H₅O₇": 1, "carboxyl O (like atom 2) of C₆H₅O₇": 1, "H₂O": 3}, "the_ligands'_movable_protons_are_on": {"alcohol O, bound to the centre": 1}, "free_energy_kJ_per_mol": 0}, {"form": "[Zn(C₆H₅O₇)(H₂O)₄]⁻", "spin": "singlet", "shape": "octahedral", "donors": {"alcohol OH of C₆H₅O₇": 1, "carboxyl O (like atom 2) of C₆H₅O₇": 1, "H₂O": 4}, "the_ligands'_movable_protons_are_on": {"alcohol O, bound to the centre": 1}, "free_energy_kJ_per_mol": 10}]}, "its_clusters_with_outer_waters": [{"hydrogen_bonds_given_to_the_outer_waters": 6, "hydrogen_bonds_taken_from_them": 8, "ωB97M-V_charge_on_them_e": -0.14, "B3LYP-D4_bonds_to_the_centre_Å": {"carboxyl O (like atom 4) of C₆H₅O₇": [2.084], "carboxyl O (like atom 2) of C₆H₅O₇": [2.111], "alcohol OH of C₆H₅O₇": [2.179], "H₂O": [2.102, 2.129, 2.137]}, "ωB97M-V_chemical_potential_less_that_with_no_outer_waters_kJ_per_mol": -35.8}], "the_first_cluster's_B3LYP-D4_atoms_Å": "Zn 0.000 0.000 0.000; O 0.464 0.296 -2.108; C -0.243 1.474 -2.520; C -1.683 1.074 -2.866; C -2.480 0.327 -1.801; O -3.664 0.000 -2.098; O -1.969 0.050 -0.680; C 0.447 2.067 -3.765; C 1.910 2.426 -3.522; O 2.373 3.488 -3.992; O 2.588 1.588 -2.831; C -0.225 2.515 -1.358; O 0.117 2.097 -0.205; O -0.539 3.694 -1.618; H -2.255 1.971 -3.145; H -1.660 0.432 -3.762; H 0.420 1.302 -4.558; H -0.104 2.944 -4.123; O 0.177 -2.082 -0.406; O 1.973 -0.137 0.810; O -0.833 -0.008 1.929; H 2.512 -0.727 0.229; H -1.637 -0.585 1.945; H 1.120 -2.254 -0.622; H -0.038 -2.632 0.387; H -0.199 -0.444 2.545; H 1.425 0.525 -2.236; H 2.405 0.757 0.849; O 4.522 2.534 -1.233; H 3.832 2.155 -1.842; H 4.738 3.383 -1.679; O 2.932 -2.026 -0.878; H 3.374 -1.608 -1.668; H 3.554 -2.690 -0.545; O 6.250 0.445 -1.618; H 6.984 0.718 -2.189; H 5.730 1.272 -1.454; O 2.716 2.458 0.860; H 1.841 2.595 0.443; H 3.375 2.595 0.139; O 4.602 4.709 -2.973; H 5.321 4.647 -3.619; H 3.835 4.247 -3.398; O -0.201 5.457 0.459; H -0.328 4.794 -0.264; H 0.023 4.925 1.237; O 4.119 -0.758 -2.943; H 3.549 0.032 -3.053; H 4.938 -0.395 -2.527; O -2.889 -1.816 1.934; H -3.509 -1.786 1.156; H -3.454 -1.844 2.721; O -4.610 -1.699 -0.169; H -4.726 -2.555 -0.609; H -4.280 -1.087 -0.878; O 1.168 -1.520 3.141; H 1.643 -1.128 2.378; H 0.680 -2.283 2.766; O -4.754 0.607 -4.527; H -5.654 0.250 -4.490; H -4.360 0.388 -3.645; O -0.600 -3.335 1.876; H -0.745 -4.291 1.924; H -1.493 -2.916 1.938"}], "run_times": ["a search by a learned potential (OrbMol-v2, with a cheap continuum), with single points by B3LYP-D4 in C-PCM water in PySCF, 2 runs (3 to 22 atoms): 18 to 226 s each on 8 vCPUs (AMD EPYC).", "relaxation of the likeliest forms by B3LYP-D4 in C-PCM water, in PySCF, 2 runs (18 to 19 atoms): 375 to 412 s each on 8 vCPUs (AMD EPYC).", "a search by a learned potential (OrbMol-v2, with a cheap continuum), with single points and forces by B3LYP-D4 in C-PCM water in PySCF (19 atoms): 164 s on 8 vCPUs (AMD EPYC).", "relaxation of the likeliest forms by B3LYP-D4 in C-PCM water, in PySCF (3 atoms): 17 s on 4 vCPUs (AMD EPYC).", "vibrations by B3LYP-D4 in C-PCM water, in PySCF (3 atoms): 5 s on 4 vCPUs (AMD EPYC).", "def2-TZVPD single points in PySCF, in four functionals in SMD water, and in ωB97M-V also in C-PCM and a vacuum, 8 runs (3 to 19 atoms): 11 to 808 s each on 4 vCPUs (AMD EPYC).", "vibrations by B3LYP-D4 in C-PCM water, in PySCF, 5 runs (16 to 28 atoms): 155 to 1,689 s each on 16 vCPUs (AMD EPYC, Intel Xeon).", "a search of outer waters by a learned potential (OrbMol-v2, with a cheap continuum), 8 runs (54 to 67 atoms): 774 to 1,808 s each on 32 vCPUs (AMD EPYC, Intel Xeon).", "relaxation with outer waters by B3LYP-D4 in C-PCM water, in PySCF, 6 runs (54 to 55 atoms): 632 to 922 s each on 16 vCPUs (AMD EPYC).", "vibrations with outer waters by B3LYP-D4 in C-PCM water, in PySCF, 16 runs (54 to 64 atoms): 1,772 to 8,959 s each on 32 vCPUs (AMD EPYC, Intel Xeon).", "def2-TZVPD single points in PySCF, in three functionals in SMD water, 3 runs (55 atoms): 1,024 to 1,275 s each on 16 vCPUs (AMD EPYC, Intel Xeon).", "a search by a learned potential (OrbMol-v2, with a cheap continuum), with single points by B3LYP-D4 in C-PCM water in PySCF, 2 runs (18 to 31 atoms): 146 to 948 s each on 16 vCPUs (AMD EPYC, Intel Xeon).", "def2-TZVPD single points in PySCF, in three functionals in SMD water, 3 runs (54 atoms): 712 to 815 s each on 32 vCPUs (AMD EPYC).", "relaxation of the likeliest forms by B3LYP-D4 in C-PCM water, in PySCF, 3 runs (28 to 34 atoms): 370 to 1,403 s each on 16 vCPUs (AMD EPYC, Intel Xeon).", "a search by a learned potential (OrbMol-v2, with a cheap continuum), with single points and forces by B3LYP-D4 in C-PCM water in PySCF, 2 runs (31 to 34 atoms): 1,216 to 1,351 s each on 16 vCPUs (AMD EPYC).", "def2-TZVPD single points in PySCF, in four functionals in SMD water, and in ωB97M-V also in C-PCM and a vacuum, 9 runs (22 to 31 atoms): 599 to 2,147 s each on 8 vCPUs (AMD EPYC, Intel Xeon).", "def2-TZVPD single points in PySCF, in four functionals in SMD water, and in ωB97M-V also in C-PCM and a vacuum (34 atoms): 875 s on 16 vCPUs (Intel Xeon).", "vibrations by B3LYP-D4 in C-PCM water, in PySCF (31 atoms): 1,314 s on 32 vCPUs (AMD EPYC).", "relaxation with outer waters by B3LYP-D4 in C-PCM water, in PySCF, 2 runs (64 to 67 atoms): 1,059 to 1,181 s each on 32 vCPUs (AMD EPYC, Intel Xeon).", "def2-TZVPD single points in PySCF, in three functionals in SMD water, 2 runs (64 to 67 atoms): 906 to 1,546 s each on 60 vCPUs (AMD EPYC)."]}